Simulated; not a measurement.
{"formula": "Cu2MnPaO6", "space_group": "P1", "property": "magnetic ordering temperature, exchange couplings and magnons", "method": {"name": "r²SCAN linear response, with a classical Monte Carlo", "program": "The DFT code and UppASD 6.0.2"}, "notes": ["The spins are turned slightly, with all the electrons free to relax, and the energy is mapped on E = −Σ J e·e over pairs of unit vectors, so a positive J favours parallel spins.", "The magnons are from linear spin-wave theory without anisotropy.", "The response leaves out the U with which the crystal was relaxed.", "The Curie–Weiss temperature is much rougher than an ordering temperature, and can have the wrong sign where couplings compete.", "A coupling's neighbours are the number of such pairs that an atom of its first site has, on average.", "An element's sites are numbered as they come in the structure.", "The values leave out spin–orbit coupling.", "The remaining notes are on the crystal's structure and ground state.", "Few compounds of Pa have been made, so a missing competing phase is likelier than usual.", "In our tests on ten oxides and oxychlorides of divalent Cu, the gap in r²SCAN with a U missed measured ones by 0.4 eV on average, and was from 1.0 too narrow to 0.4 too wide.", "r²SCAN+U can choose the wrong magnetic order, or give one to a crystal that really has none.", "Where Cu is beyond divalent, the gap and the moments can be false: r²SCAN with a U gave both to LaCuO₃, whose films are paramagnetic metals (Wang et al., arXiv:2504.07369, 2025)."], "structure": {"cell": {"a": 5.233, "b": 5.242, "c": 5.558, "alpha": 61.89, "beta": 86.61, "gamma": 62.69}, "sites": [["Cu", "1a", 0, 0, 0], ["Cu", "1a", 0.4689, 0.0245, 0.4986], ["Mn", "1a", 0.1942, 0.6021, 0.6011], ["Pa", "1a", 0.6928, 0.601, 0.1059], ["O", "1a", 0.0899, 0.5346, 0.3065], ["O", "1a", 0.2777, 0.794, 0.7986], ["O", "1a", 0.4048, 0.7911, 0.348], ["O", "1a", 0.5863, 0.0919, 0.7878], ["O", "1a", 0.7648, 0.1126, 0.2845], ["O", "1a", 0.9593, 0.4439, 0.8317]], "relaxed_in": "r²SCAN+U (U = 3 eV on Cu and 1.7 eV on Mn)", "starting_structure": "a calculated one from the Alexandria database"}, "values": {"neel_temperature_K": 98, "mean_field_temperature_K": 171, "curie_weiss_temperature_K": -38, "model_keeps_the_order": true, "magnon_bandwidth_meV": 122, "fastest_magnon_speed_km_per_s": 5.1, "slowest_magnon_speed_km_per_s": 1.8, "mean_spins_with_what_they_induce_μB": {"Cu1": 0.89, "Cu2": 0.93, "Mn": 3.93}, "chief_couplings": [{"pair": "Cu1–Mn", "distance_Å": 2.9, "neighbours": 1, "spins": "parallel", "J_meV": -1.9}, {"pair": "Cu1–Mn", "distance_Å": 3.46, "neighbours": 1, "spins": "opposed", "J_meV": -18.9}, {"pair": "Cu1–Mn", "distance_Å": 3.53, "neighbours": 1, "spins": "opposed", "J_meV": -11.6}, {"pair": "Cu2–Mn", "distance_Å": 2.99, "neighbours": 1, "spins": "parallel", "J_meV": 7.1}, {"pair": "Cu2–Mn", "distance_Å": 3.02, "neighbours": 1, "spins": "parallel", "J_meV": 1.9}, {"pair": "Cu2–Mn", "distance_Å": 3.32, "neighbours": 1, "spins": "opposed", "J_meV": -0.06}, {"pair": "Cu1–Cu2", "distance_Å": 3.6, "neighbours": 1, "spins": "opposed", "J_meV": -2.8}, {"pair": "Cu1–Cu2", "distance_Å": 3.81, "neighbours": 1, "spins": "opposed", "J_meV": -15.0}, {"pair": "Cu1–Cu2", "distance_Å": 3.89, "neighbours": 1, "spins": "parallel", "J_meV": 1.0}, {"pair": "Cu1–Cu2", "distance_Å": 3.97, "neighbours": 2, "spins": "parallel", "J_meV": 4.2}]}, "ground_state": {"method": "r²SCAN+U", "program": "dft", "energy_above_hull_meV_per_atom": 127, "magnetic_order": "antiferromagnetic"}, "notes_on_the_results": {"notes": ["In this calculation it is an insulator. The moments on O1 (0.10 μB) and O4 (0.14 μB) count as induced, and not as spins. Induced moments are by Hirshfeld's partitioning.", "All of one atom's couplings add up to: Cu1 +53.9, Cu2 +38.5, Mn +38.3 meV. In such a sum each counts as positive where it favours this order. The model fades them out between 7 and 14 Å, and each sum is of the faded ones, though the chief couplings are given whole. In the model, parallel spins lie 33 meV per spin above this order, with the structure held.", "In the model this order is stable against every small turn, so no spiral, canting or other order lies lower.", "The response is on a k-mesh of 126 points, with a smearing of 0.05 eV.", "With the same couplings, quantum spins that all had one S would have mean-field and Curie–Weiss temperatures (S + 1)/S times as large as these classical ones. But the model's moments differ in size, and if the real spins do too, no such factor holds.", "For Cr, Mn, Fe and Ni, r²SCAN's couplings are usually too strong (judging by Alaei et al., arXiv:2504.15764). Classical spins order too low, which partly hides that in the temperature.", "On Cu, r²SCAN's magnons are probably too high, as Sr₂CuO₂Cl₂'s are by nearly half."]}, "run_times": {"this_property": ["r²SCAN single point (20 atoms, 72 k-points, spin-polarised, light settings): 44 s on 16 vCPUs (Intel Xeon).", "r²SCAN single point with exchange couplings (20 atoms, 126 k-points, spin-polarised): 5.0 min on 16 vCPUs (AMD EPYC).", "UppASD, classical Heisenberg Monte Carlo temperature scan with the model's ground state and spin waves (6 spins and 880 couplings per cell, supercells of some thousands of spins): 2.2 min on 2 vCPUs (AMD EPYC).", "Together these used 96 vCPU-minutes."]}}